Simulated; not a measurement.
{"formula": "CsAg3Se2", "space_group": "C2/m", "property": "band gap", "method": {"name": "HSE06, without phonons or spin–orbit coupling, but for the values that name the coupling", "program": "dft", "known_error": "In our tests on 80 compounds of Cu or Ag, HSE06 missed the measured gap by 0.35 eV on average, and was usually too narrow."}, "notes": ["Coordinates of k are in the reciprocal axes of the conventional cell."], "structure": {"cell": {"a": 16.583, "b": 4.377, "c": 9.137, "beta": 112.23}, "sites": [["Cs", "4i", 0.138, 0, 0.0459], ["Ag", "4i", 0.0573, 0, 0.4051], ["Ag", "4i", 0.3112, 0, 0.5573], ["Ag", "4i", 0.4128, 0, 0.3638], ["Se", "4i", 0.1948, 0, 0.6879], ["Se", "4i", 0.4767, 0, 0.776]], "relaxed_in": "r²SCAN+rVV10", "starting_structure": "a measured one from the Crystallography Open Database"}, "values": {"band_gap_eV": 0.97, "gap_type": "direct", "valence_top_at": "Γ", "conduction_bottom_at": "Γ", "least_direct_gap_eV": 0.97, "band_gap_with_spin_orbit_eV": 0.95}, "ground_state": {"method": "r²SCAN+rVV10", "program": "dft", "energy_above_hull_meV_per_atom": 0, "band_gap_eV": 0.48, "magnetic_order": "none"}, "notes_on_the_results": {"notes": ["The valence bands are as high at a point near k = (0.27, 0, −0.24), to within 0.01 eV.", "The gap with spin–orbit coupling is HSE06's, less the 0.02 eV that the coupling takes from the gap in r²SCAN on this structure."]}, "run_times": {"this_property": ["HSE06 single point with band energies (12 atoms, 60 k-points, bands at 3 k-points): 41 s on 16 vCPUs (AMD EPYC).", "HSE06 single point (12 atoms, 60 k-points): 3.4 min on 16 vCPUs (Intel Xeon).", "r²SCAN single point, 2 runs (12 atoms): 7 s (36 k-points) and 70 s (144 k-points) on 4 vCPUs.", "r²SCAN single point with band energies, 3 runs (12 atoms, 80 k-points): from 18 s (bands at 11 k-points) to 32 s (bands at 142 k-points) on 4 vCPUs (Intel Xeon 6975P-C), summing to 76 s.", "r²SCAN+SOC single point with band energies (12 atoms, 60 k-points, with a search for the band edges over many further k-points): 25 s on 16 vCPUs (AMD EPYC).", "Together these used 82 vCPU-minutes.", "Of these, the runs added for a study of the band edges with spin–orbit coupling (methods run: r²SCAN, r²SCAN+SOC) used 17 vCPU-minutes.", "A calculation may also rest on runs that weren't added for it."]}}